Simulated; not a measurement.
{"material": "amorphous Zn₅₅Ga₂₈Zr₁₇ oxide", "nominal_atomic_percent": {"Ga": 12.12, "O": 56.71, "Zn": 23.81, "Zr": 7.36}, "how_its_cells_were_made": "The learned potential PET-MAD-S 1.6 cooled 6 melts of about 99 atoms (starting temperature 3000 to 3200 K) at 66 to 71 K/ps, with its pressure corrected to DFT's, to 45% of their starting temperature, and then to 300 K in a few ps. VASP, in r²SCAN+rVV10 without spin, then relaxed each glass's atoms and volume at 0 K. Springs kept the hot anions from pairing. So fast a quench leaves more disorder than a real glass has, and the composition may really crystallise or unmix.", "cell": "Number 1 of 6. One cell's values scatter about the glass's.", "atoms_in_the_cell": {"Ga": 12, "O": 56, "Zn": 24, "Zr": 7}, "structure": {"method": "A learned potential's quench, last relaxed in r²SCAN+rVV10 by our DFT code.", "cubic_cell_side_angstrom": 10.56, "positions_angstrom": {"Ga": [[1.44, 6.3, 4.14], [9.68, 7.53, 1.78], [7.34, 4.27, 9.95], [6.85, 7.1, 0.69], [2.99, 3.94, 3.24], [5.35, 2.14, 0.16], [4.16, 6.49, 5.38], [0.8, 1.12, 10.27], [5.27, 9.43, 6.65], [4.71, 4.16, 7.71], [5.98, 6.71, 8.07], [7.61, 2.63, 2.27]], "O": [[8.93, 6.55, 7.63], [6.39, 3.51, 3.3], [2.79, 7.14, 3.12], [6.83, 1.33, 0.97], [5.06, 1.53, 8.98], [0.09, 4.82, 9.93], [9.14, 9.74, 8.17], [4.65, 9.32, 1.15], [2.31, 6.84, 5.71], [5.67, 6.92, 4.29], [5.79, 3.94, 0.33], [4.14, 8.52, 5.47], [2.92, 4.65, 1.56], [3.43, 2.31, 4.0], [4.48, 5.99, 7.14], [3.23, 0.27, 6.13], [10.23, 1.76, 8.76], [9.29, 3.76, 3.04], [6.5, 8.16, 7.17], [9.67, 0.42, 0.39], [10.23, 8.99, 2.69], [7.69, 2.79, 8.72], [8.06, 5.87, 0.04], [5.61, 7.17, 9.78], [8.87, 1.29, 5.96], [6.18, 0.37, 6.26], [3.83, 1.91, 1.09], [5.37, 6.64, 1.74], [3.07, 9.99, 3.26], [4.03, 9.43, 8.13], [7.67, 8.74, 0.78], [8.2, 6.77, 2.73], [8.4, 8.99, 5.21], [3.65, 4.61, 9.26], [10.31, 6.71, 4.8], [6.01, 3.33, 6.48], [0.51, 1.29, 3.46], [1.55, 10.42, 8.03], [0.35, 6.07, 2.09], [6.21, 9.54, 3.44], [1.47, 7.68, 8.12], [6.56, 5.0, 8.33], [2.83, 7.17, 10.32], [4.18, 4.82, 4.4], [2.1, 2.19, 9.25], [8.53, 3.3, 0.69], [0.88, 2.59, 0.96], [9.12, 4.27, 5.68], [0.84, 9.74, 5.61], [1.83, 10.22, 0.18], [1.43, 4.39, 4.2], [1.2, 4.8, 7.37], [3.5, 2.91, 6.98], [8.37, 1.28, 3.35], [0.87, 2.02, 5.93], [10.19, 7.86, 10.55]], "Zn": [[8.99, 5.45, 3.98], [3.21, 0.15, 1.41], [1.38, 8.57, 9.86], [8.55, 1.69, 10.02], [5.15, 3.0, 4.81], [6.51, 1.69, 7.58], [4.23, 8.57, 9.94], [10.19, 8.68, 4.56], [2.38, 5.99, 8.54], [8.99, 9.35, 10.04], [0.62, 3.47, 8.6], [2.01, 3.68, 6.01], [9.85, 0.27, 2.32], [2.16, 6.52, 1.38], [4.51, 5.55, 0.22], [7.75, 4.14, 6.97], [6.51, 10.09, 1.58], [2.77, 3.29, 0.16], [5.79, 5.31, 3.12], [9.61, 6.39, 9.39], [7.31, 7.95, 4.03], [10.33, 5.8, 6.57], [8.44, 8.32, 7.04], [7.48, 0.17, 4.8]], "Zr": [[4.46, 8.43, 3.08], [2.34, 8.81, 6.71], [10.32, 0.47, 7.18], [10.35, 4.17, 1.24], [3.28, 1.1, 8.0], [9.82, 2.47, 4.64], [2.2, 0.76, 4.46]]}}, "density": {"method": "The volume that VASP's r²SCAN+rVV10 gave after the learned potential's quench.", "known_error": "It was 4% from the measured density (root mean square) in 45 oxide glasses and dense films.", "g_per_cm3": 5.56}, "thermal_conductivity": {"method": "Calculated by the harmonic theory of Allen and Feldman, in r²SCAN+rVV10 without spin, by our plane-wave PAW DFT code. That relaxed the cell's atoms again at its volume, to 0.003 eV/Å, and found its force constants by perturbation theory, at 500 eV and Γ. They were interpolated to 4×4×4 wavevectors, with the long-ranged forces of the Born charges. A mode's diffusivity sums its couplings to the others by the heat flux, and we gave that sum's delta function a Gaussian's standard deviation of 1 meV, which is four spacings of the lower half of the modes. The modes have Bose–Einstein statistics, and the structure is frozen at every temperature. Anharmonicity, the long free paths of sound waves, any electrons' heat and a film's interfaces are left out.", "known_error": "It usually reads low, and it failed its check on films. For about 55 bulk oxide glasses at room temperature, it gave a median 0.8 of the measured value, and 0.65 to 1.1 for eight in ten. About a quarter of those were measured as diffusivities, which we multiplied by our own heat capacities. For 19 oxide and nitride films the median was 0.8 too, but that range was 0.5 to 1.6, and it predicted the changes between one laboratory's films no better than assuming none. In–Zn and In–Ga–Zn oxides read 0.45 to 0.75, and no oxide of Hf or Zr could be checked. Other temperatures are nearly unchecked, and the cold values can be much lower still, as Si₃N₄'s was at 100 K.", "at_300_k_w_per_m_k": 0.868, "along_x_y_and_z_at_300_k_w_per_m_k": [0.803, 0.877, 0.923], "by_temperature_w_per_m_k": {"100 K": 0.476, "150 K": 0.633, "200 K": 0.741, "250 K": 0.816, "300 K": 0.868, "400 K": 0.932, "500 K": 0.966, "600 K": 0.987}}, "dielectric_response": {"method": "Perturbation theory in r²SCAN+rVV10 by our DFT code, on a shifted 2×2×2 mesh, with the ions' part from the harmonic modes at Γ. One soft mode can dominate that part in a cell.", "known_error": "These weren't themselves checked against measurements. In 356 oxide cells both constants were a median 2% above those of a method in VASP, whose static constant erred by about 25% against measured oxides. That one was 1.6 to 1.8 times too high for five of nine films with much La or Zr, and only 0.4 to 0.6 of the four highest measured constants, those of Nb₂O₅, SrTa₂O₆, LaLuO₃ and a bismuth borate.", "electronic_dielectric_constant": 4.08, "static_dielectric_constant": 13.6, "mean_born_charges_e": {"Ga": 2.98, "O": -2.16, "Zn": 2.14, "Zr": 4.87}}, "run_times": ["r²SCAN+rVV10 relaxation, perturbation theory with a field and Allen–Feldman sums in our DFT code (99 atoms): 564 s on 16 vCPUs (AMD EPYC)."]}